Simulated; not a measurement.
{"formula": "Sr6As2PSe", "space_group": "P2_1/c", "property": "electric field gradients and quadrupole couplings", "method": {"name": "r²SCAN+rVV10", "program": "dft", "known_error": "In our tests on 74 crystals, none a known magnet or with a U, 83 quadrupole couplings lay typically 10% from the measured ones, but small ones can be far off, and in four salts with nearly degenerate d orbitals Fe's Mössbauer splittings were mostly 1.6 to 3 times too large."}, "notes": ["The gradients are for atoms at rest. Vzz is the tensor's principal value of largest size. A coupling is the size of eQVzz/h, for the isotope's tabulated quadrupole moment Q (Stone, IAEA, INDC(NDS)-0833, 2021). A site's number counts its element's sites in the structure's order.", "The gradients are those of the magnetic state, whose order, uneven filling of the orbitals or slight distortion can give a site a gradient or an asymmetry that the structure's symmetry forbids. Where it makes a site's atoms differ, the largest is given. An NQR line leaves out the hyperfine field of that order, which would split it."], "caution": "Some of these results are doubtful; see the notes after them.", "values": {"sites": {"Sr1": {"Vzz_1e21_V_per_m2": 6.22, "asymmetry": 0.37, "isotope": "87Sr", "quadrupole_coupling_size_MHz": 45.9, "highest_NQR_line_MHz": 7.56}, "Sr2": {"Vzz_1e21_V_per_m2": -8.74, "asymmetry": 0.43, "isotope": "87Sr", "quadrupole_coupling_size_MHz": 64.5, "highest_NQR_line_MHz": 10.6}, "Sr3": {"Vzz_1e21_V_per_m2": -6.58, "asymmetry": 0.77, "isotope": "87Sr", "quadrupole_coupling_size_MHz": 48.5, "highest_NQR_line_MHz": 7.68}, "As": {"Vzz_1e21_V_per_m2": -5.28, "asymmetry": 0.76, "Vzz_axis": "towards a neighbouring Sr", "isotope": "75As", "quadrupole_coupling_size_MHz": 39.7, "highest_NQR_line_MHz": 21.7}, "P": {"Vzz_1e21_V_per_m2": 2.75, "asymmetry": 0.79}, "Se": {"Vzz_1e21_V_per_m2": 5.06, "asymmetry": 0.99}}}, "structure": {"cell": {"a": 7.456, "b": 8.26, "c": 13.197, "beta": 123.9}, "sites": [["Sr", "4e", 0.0901, 0.0669, 0.2452], ["Sr", "4e", 0.253, 0.6932, 0.0779], ["Sr", "4e", 0.3929, 0.1816, 0.0766], ["As", "4e", 0.2927, 0.0952, 0.7493], ["P", "2a", 0, 0, 0], ["Se", "2d", 0.5, 0, 0.5]], "relaxed_in": "r²SCAN+rVV10", "starting_structure": "a calculated one from the Alexandria database"}, "ground_state": {"method": "r²SCAN+rVV10", "program": "dft", "energy_above_hull_meV_per_atom": 106, "magnetic_order": "ferromagnetic"}, "notes_on_the_results": {"notes": ["By Löwdin's projections, As's p orbital along the axis of Vzz holds 1.38 electrons, and the two across it 1.35 each on average. These counts move charge from anions to cations, so they compare only between sites with like neighbours, and to about 0.03 electron. In our tests an imbalance of under 0.2 electron followed the gradient poorly.", "At Sr1, Sr2, Sr3, P and Se, a coarser mesh of k-points may change the gradient by up to a quarter, or by 0.04 × 10²¹ V/m² where it is small.", "Where the asymmetry is near 1, Vzz's sign and axis say little.", "The remaining notes are on the crystal's structure and ground state.", "DFT often gives a metal weak moments that the real one lacks, so this one's may not be real."]}, "run_times": {"this_property": ["r²SCAN+rVV10 single point with electric field gradients, 2 runs (20 atoms, spin-polarised): 94 s (300 k-points) and 2.5 min (140 k-points) on 16 vCPUs.", "r²SCAN+rVV10 single point (20 atoms, 140 k-points, spin-polarised): 89 s on 16 vCPUs (AMD EPYC).", "Together these used 89 vCPU-minutes."]}}